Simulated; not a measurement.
{"formula": "YSc3Ni2", "space_group": "C2/m", "property": "optical response and colour of a metal", "method": {"name": "r²SCAN", "program": "dft", "known_error": "In our tests on 21 metals, its reflectance near 633 nm missed the measured one by 4 percentage points in the median, but by 19 to 28 in copper, TiN and AuAl₂, and in an earlier test by 38 in VN."}, "notes": ["The spectrum is that of independent particles, without local fields or spin–orbit coupling. The free electrons' damping isn't calculated, but taken as 0.1 eV. The transitions between bands are smeared by 0.1 eV, and their lifetimes, which would smooth peaks and dips, are left out.", "A reflectance is a flat surface's at normal incidence, and the colour is that of its mirror reflection in daylight. They and ε are means over polarisations. The film is free-standing and has that mean ε, and the sunlight is AM1.5G. The sphere is far smaller than the wavelength, and a value for a range is a mean over photon energy.", "The lowest plasmon is taken as the first energy at which ε₁ rises through zero with an ε₂ under 2, or under 5 if that zero is sharp. The strongest peak of energy loss can lie far higher. Over 8 eV ε₁ often grazes zero, so the plasmon can be many eV wide, and another zero could have counted. Its energy hasn't been tested against measurement."], "structure": {"cell": {"a": 14.349, "b": 4.717, "c": 7.702, "beta": 113.48}, "sites": [["Y", "4i", 0.1349, 0, 0.2174], ["Sc", "4i", 0.0686, 0, 0.7309], ["Sc", "4i", 0.3154, 0, 0.0104], ["Sc", "4i", 0.3748, 0, 0.4905], ["Ni", "4i", 0.2224, 0, 0.6272], ["Ni", "4i", 0.4982, 0, 0.8465]], "relaxed_in": "r²SCAN", "starting_structure": "a calculated one from the Alexandria database"}, "values": {"unscreened_plasma_energy_of_free_electrons_eV": 2.04, "least_unscreened_plasma_energy_over_polarisations_eV": 1.73, "polarisation_of_plasmon_and_onset": "in the direction in which the crystal conducts best", "lowest_plasmon_eV": 12.66, "interband_onset_eV": null, "reflectance_percent": {"450 nm": 47, "550 nm": 48, "633 nm": 50, "650 nm": 51}, "permittivity_at_633_nm": {"ε1": -0.13, "ε2": 16}, "interband_ε2": {"0.5 eV": 59, "0.75 eV": 48, "1 eV": 41, "1.25 eV": 28, "1.5 eV": 19, "2 eV": 15, "3 eV": 13, "5 eV": 6.5}, "plasmonic_quality_−ε1/ε2_at_633_nm": 0.01, "colour_CIELAB": {"L*": 75, "a*": 1, "b*": 2, "C*": 2}, "sunlight_absorbed_by_an_opaque_piece_percent": 45, "daylight_through_a_10_nm_film_percent": 30, "width_of_hyperbolic_range_eV": 0.0, "absorption_of_a_small_sphere_in_water_um2_per_um3": {"400 to 700 nm": 18, "700 to 1350 nm": 6.3}, "mean_interband_ε2_from_800_to_2500_nm": 37}, "ground_state": {"method": "r²SCAN", "program": "dft", "energy_above_hull_meV_per_atom": 100, "magnetic_order": "none"}, "notes_on_the_results": {"notes": ["The free electrons' plasma energy is 2.04 eV (2.5 along b, 1.8 at 40° from c and 1.7 at 16° from a). The plasmon is given for light polarised in the direction in which the crystal conducts best. That polarisation's ε₁ first rises through zero at 1.55 eV, but with an ε₂ of 18 that is too damped to count as a plasmon. The lowest zero that is sharp, or has little loss, is the plasmon at 12.66 eV.", "For light polarised in the direction in which the crystal conducts best, the ε₂ of the transitions between bands is already over 1 at 0.3 eV, the lowest energy that is looked at, so no onset is given. A clear window, in which it stays under 1 just above the plasmon, is looked for only where the plasmon lies under 5 eV.", "At 633 nm, by axis, ε is −1.4 + 15i at 26° from a, 0.27 + 15i at 49° from c and 0.76 + 18i along b. Depending on the polarisation, the reflectance runs from 48 to 51%, a contrast of 3 points.", "The absorption of a small sphere of it in water has no strong, clear peak between 0.5 and 5 eV, but rises to 83 μm² per μm³ by 5 eV. The sphere's plasmon needs ε₁ near −3.5 and a small ε₂.", "From 1.56 eV to 3.56 eV, ε₁ is negative for one polarisation and positive for another, and that is the widest of several such stretches. But to count as hyperbolic it has to be larger in size than ε₂ in both, and no such range is 0.05 eV wide. Within that stretch it comes nearest at 1.72 eV, where ε is −3.2 + 17i at 23° from a and 2.9 + 17i along b.", "The remaining notes are on the crystal's structure and ground state.", "Another structure of this formula, one from Alexandria in space group Pmc2_1, lies 48 meV per atom below the crystal."]}, "run_times": {"this_property": ["r²SCAN single point with independent-particle optics (12 atoms, 270 k-points, 210 bands, k·p interpolation between the k-points): 1.9 min on 16 vCPUs (Intel Xeon)."]}}